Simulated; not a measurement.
{"formula": "TlSr2PuBr8", "space_group": "P2/m", "property": "effective masses", "method": {"name": "r²SCAN+rVV10 without spin–orbit coupling or phonons, as the bare bands' conductivity masses, averaged over each edge's carriers at 300 K", "program": "The DFT code and BoltzTraP2 26.3.1"}, "notes": ["A carrier's mass is the harmonic mean over directions.", "The distance to the next band is the least at one k-point, among the states within 0.1 eV of the edge.", "A density-of-states mass is that of one band with both spins which would hold as many carriers.", "The moments are held in their order, which a real crystal may have lost at 300 K. Another order, even of nearly the same energy, can halve or double a heavy mass.", "Values are capped at 50 mₑ. A heavier mass is only rough, and the interpolation's noise can make it far too light.", "In reality an actinide's 5f bands are much changed by spin–orbit coupling and by correlation, which are left out, so the figures for any edge that is made of them are only a rough guide.", "Coordinates of k are in the reciprocal axes of the conventional cell.", "The remaining notes are on the crystal's structure and ground state.", "A partly filled 5f shell has several states in r²SCAN, and a calculation can end in one that is up to 0.1 eV per atom above the lowest, with another gap and another ranking of the magnetic orders.", "r²SCAN puts the filled 5f levels of plutonium too high and the empty ones too low, so the real gap may be much wider than r²SCAN's, as it was by 1.5 to 2 eV in our tests of three dioxides.", "With spin–orbit coupling a gap in r²SCAN+rVV10 is usually too narrow, so it needn't be nearer the real one than the gap without.", "r²SCAN+rVV10 can choose the wrong magnetic order, or give one to a crystal that really has none."], "caution": "Some of these results are doubtful; see the notes after them.", "values": {"electron_mass_mₑ": 38, "electron_masses_by_direction_mₑ": {"at 19° from [10−1]": 16, "at 21° from [101]": "over 50", "along b": "over 50"}, "electron_density_of_states_mass_mₑ": 11, "effective_density_of_conduction_states_at_300_K_per_cm3": 9.7e+20, "conduction_bottom_at": "zone-boundary point k = (0.5, 0, 0)", "distance_to_the_next_conduction_band_of_its_spin_eV": 0.0, "distance_to_the_conduction_bottom_of_the_other_spin_eV": 1.67, "hole_mass_mₑ": "over 50", "hole_masses_by_direction_mₑ": {"at 5° from c": "over 50", "at 5° from the normal to the bc plane": "over 50", "along b": "over 50"}, "hole_density_of_states_mass_mₑ": 14, "effective_density_of_valence_states_at_300_K_per_cm3": 1.3e+21, "valence_top_at": "zone-boundary point k = (0, 0.5, 0)", "distance_to_the_next_valence_band_of_its_spin_eV": 0.13, "distance_to_the_valence_top_of_the_other_spin_eV": 0.65}, "structure": {"cell": {"a": 6.873, "b": 9.283, "c": 7.005, "beta": 89.9}, "sites": [["Tl", "1a", 0, 0, 0], ["Sr", "2l", 0.5, 0.2474, 0.5], ["Pu", "1b", 0, 0.5, 0], ["Br", "2m", 0.2528, 0, 0.3778], ["Br", "2n", 0.2449, 0.5, 0.3447], ["Br", "4o", 0.2521, 0.2807, 0.8586]], "relaxed_in": "r²SCAN+rVV10", "starting_structure": "a calculated one from the Alexandria database"}, "ground_state": {"method": "r²SCAN+rVV10", "program": "dft", "energy_above_hull_meV_per_atom": 81, "magnetic_order": "ferromagnetic", "kind_of_order_is_decided_in_this_method": false}, "notes_on_the_results": {"notes": ["Electrons, whose edge lies at the zone-boundary point k = (0.5, 0, 0): 15.8 mₑ at 19° from [10−1], 65 at 21° from [101] and 720 along b, with a harmonic mean of 37.6. Their density-of-states mass, that of one band with both spins which would hold as many carriers as all their valleys do, is 11.5 mₑ. At the edge's own wavevector, the next band of its spin lies 0.06 eV higher. Among the states within 0.1 eV of the edge, that vertical distance falls to zero. The other spin's edge lies about 1.67 eV higher.", "Holes, whose edge lies at the zone-boundary point k = (0, 0.5, 0): 100 mₑ at 5° from c, 510 at 5° from the normal to the bc plane and 4600 along b, with a harmonic mean of 250. Their density-of-states mass, that of one band with both spins which would hold as many carriers as all their valleys do, is 13.8 mₑ. At the edge's own wavevector, the next band of its spin lies 0.21 eV lower. Among the states within 0.1 eV of the edge, that vertical distance falls to about 0.13 eV. The other spin's edge lies about 0.65 eV lower.", "HSE06 puts the conduction bottom at zone-boundary point k = (0.5, 0.5, 0), so the electrons' masses may differ from these.", "HSE06 puts the valence top at zone-boundary point k = (0.5, 0.5, 0), so the holes' masses may differ from these.", "The gap of these bands, 1.04 eV, is well under HSE06's, 2.86, so their edges may be other states than the real ones, or have other shapes.", "The remaining notes are on the crystal's structure and ground state.", "The ground state's moments on plutonium are the spins alone, without the orbital moments that spin–orbit coupling brings. The real moments on plutonium, and their order, may be quite different, or they may vanish.", "The magnetic order is undecided, since the lowest states are too close to rank with confidence."], "on_the_method": {"known_error": "We have no test on magnets or on bands as narrow as its electrons' and holes', whose masses depend strongly on the functional, and whose real carriers often hop as small polarons."}}, "run_times": {"this_property": ["r²SCAN+rVV10 single point with band energies, 5 runs (12 atoms, 96 k-points, spin-polarised): from 1.8 min (bands at 40 k-points) to 2.9 min (bands at 320 k-points) on 16 vCPUs (Intel Xeon), summing to 12 min.", "BoltzTraP2, band interpolation and Boltzmann transport (12 atoms, 5 bands, 110 irreducible k-points): 2 s on 4 vCPUs (AMD EPYC).", "Together these used 3.2 vCPU-hours."]}}